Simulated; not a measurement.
{"formula": "Y2O3", "space_group": "R-3c", "property": "Bader charges", "method": {"name": "r²SCAN, with Bader's analysis of the density", "program": "our DFT code", "known_error": "In our tests on over 100 crystals, our DFT code's and VASP's mean charges of an element differed by 0.01 e in the median, and by about 0.3 e at most, in perchlorates, where our DFT code's match a calculation with all the electrons."}, "notes": ["A Bader charge is not an oxidation state: in a salt it's usually smaller, and in an alloy it also counts how the atoms share the space.", "Our own script averages the atoms' charges, and gives any maximum of the density on a bond between two like atoms of a non-metal or metalloid to those atoms.", "The remaining notes are on the crystal's structure and ground state.", "The gap in r²SCAN is typically 20 to 30% too narrow, by our tests."], "caution": "The crystal's structure or ground state is in some doubt; see the notes after the results.", "values": {"mean_charges_e": {"Y": 2.21, "O": -1.47}, "mean_basin_volumes_Å3": {"Y": 12.8, "O": 15.7}}, "structure": {"cell": {"a": 5.784, "c": 15.079}, "sites": [["Y", "12c", 0, 0, 0.1417], ["O", "18e", 0.2926, 0, 0.25]], "relaxed_in": "r²SCAN", "starting_structure": "a calculated one from the Open Quantum Materials Database"}, "ground_state": {"method": "r²SCAN", "program": "our DFT code", "energy_above_hull_meV_per_atom": 50, "magnetic_order": "none"}, "notes_on_the_results": {"notes": ["The remaining notes are on the crystal's structure and ground state.", "The crystal lies 50 meV per atom above another structure of this formula, a measured one (COD 1513300) in space group Ia-3."]}, "run_times": {"this_property": ["Our DFT code, r²SCAN single point with Bader charges (10 atoms, 320 k-points): 9 s on 4 vCPUs (AMD EPYC)."]}}